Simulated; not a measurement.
{"formula": "V4SiAs2", "space_group": "I4/mcm", "property": "magnetic moments under pressure", "method": {"name": "r²SCAN, from cells of slightly less and more volume with the shape and atoms relaxed, at 0 K", "program": "dft", "known_error": "In our tests of r²SCAN on three strongly magnetic metals, the net moment's fall with pressure was within 12% of the measured one in two of them, but three times too small in YFe₂, and in 29 crystals whose d ln m/d ln V was 1 or more, another meta-GGA found no magnetic order in half, and typically differed by a factor of two in the rest."}, "notes": ["r²SCAN can give V, Cr or Mn moments that are too large, or that the real metal lacks, and may then make it far too soft. In one test, on ten metals in which a third or more of the atoms were of those elements and had at least 1 μB, three bulk moduli were 24 to 43% below the measured ones, and the rest within 18%.", "The remaining notes are on the crystal's structure and ground state.", "r²SCAN can give a metal moments that are too large, or that the real one lacks, and can choose the wrong order."], "values": {"log_moment_slope_with_log_volume": 4.52, "hydrostatic_bulk_modulus_GPa": 110}, "structure": {"cell": {"a": 9.477, "c": 4.589}, "sites": [["V", "16k", 0.0829, 0.2158, 0], ["Si", "4a", 0, 0, 0.25], ["As", "8h", 0.1505, 0.6505, 0]], "relaxed_in": "r²SCAN", "starting_structure": "a guess, made by putting other elements into another crystal's structure, and relaxing or resizing it with learned potentials"}, "ground_state": {"method": "r²SCAN", "program": "dft", "energy_above_hull_meV_per_atom": 45, "magnetic_order": "antiferromagnetic"}, "notes_on_the_results": {"notes": ["With 2% less and more volume (steps of 0.02 in ln V), and the shape and atoms relaxed, in the same magnetic order, the pressure changes by +2.30 and −2.09 GPa, which is a bulk modulus of 110 GPa. Each 1% of volume changes a by 0.35% and c by 0.29%.", "The integral of the spin density's size, which is 0.77 μB per atom, changes by −9.23% when squeezed and by +8.86% when stretched, so d ln m/d ln V is 4.52."]}, "run_times": {"this_property": ["r²SCAN relaxation in a fixed cell, 5 runs (14 atoms, 648 k-points, spin-polarised): from 25 s (2 steps) to 2.0 min (3 steps) on 16 vCPUs, summing to 5.7 min."]}}